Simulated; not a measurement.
{"formula": "C18H48Si4Sn", "space_group": "R3", "property": "relaxed structure and formation energy", "method": {"name": "r²SCAN+rVV10", "program": "dft", "known_error": "On molecular and organic crystals with hydrogen in our tests, none with a Hubbard U, it put 14 formation energies 0.1 eV per atom below their measured enthalpies, and made volumes 5% too small, on average. Its competing phases and elements may have used any of our builds. Put on one zero, their energies agreed within 0.13 meV per atom in nine of ten, but about one magnetic run in fifty ended in another state."}, "notes": ["The values with spin–orbit coupling rest on a further run, with no atom moved. All the others leave it out.", "The hull is built from a list of measured and predicted phases of these elements, in the same method. Most of those were relaxed by a learned potential and then loosely by DFT, which in a few left the potential's cell as it was.", "The formation energy leaves out zero-point energy, which matters with so much hydrogen.", "The cohesive energy is relative to free atoms, and not to free molecules.", "An organic compound can lie far above the hull and still keep, since its bonds change only over high barriers.", "The groups are judged by their atoms' distances, and leave out bonds to metals.", "A label such as Si1 counts that element's sites, in the structure's order.", "Our list of phases has no other structure of this formula, so none was compared.", "In a crystal of molecules, the gap in r²SCAN+rVV10 was typically 35 to 45% narrower than by G₀W₀ in our tests."], "structure": {"cell": {"a": 14.391, "c": 10.905}, "sites": [["Sn", "3a", 0, 0, 0], ["Si", "3a", 0, 0, 0.2364], ["Si", "9b", 0.1868, 0.0629, 0.9066], ["C", "9b", 0.0098, 0.2636, 0.9716], ["C", "9b", 0.0742, 0.8524, 0.2562], ["C", "9b", 0.1224, 0.7326, 0.5996], ["C", "9b", 0.1368, 0.113, 0.2875], ["C", "9b", 0.1651, 0.1098, 0.4221], ["C", "9b", 0.1714, 0.0375, 0.7366], ["H", "9b", 0.006, 0.8927, 0.4842], ["H", "9b", -0.0063, 0.2648, 0.0693], ["H", "9b", 0.0225, 0.5721, 0.2249], ["H", "9b", 0.0483, 0.1826, 0.7165], ["H", "9b", 0.0196, 0.3366, 0.591], ["H", "9b", 0.0326, 0.4626, 0.6266], ["H", "9b", 0.0604, 0.7726, 0.2804], ["H", "9b", 0.0764, 0.6529, 0.5583], ["H", "9b", 0.0938, 0.8652, 0.1585], ["H", "9b", 0.0889, 0.2342, 0.3066], ["H", "9b", 0.1027, 0.7246, 0.6973], ["H", "9b", 0.1219, 0.0667, 0.695], ["H", "9b", 0.1617, 0.4169, 0.3582], ["H", "9b", 0.1681, 0.0373, 0.4446], ["H", "9b", 0.1549, 0.7324, 0.1103], ["H", "9b", 0.1951, 0.1039, 0.2311]], "relaxed_in": "r²SCAN+rVV10", "before_relaxation": {"source": "a measured one from the Crystallography Open Database", "space_group": "R3", "cell": {"a": 14.617, "c": 11.024}, "sites": [["Sn", "3a", 0, 0, 0], ["Si", "3a", 0, 0, 0.2346], ["Si", "9b", 0.1852, 0.0635, 0.9102], ["C", "9b", 0.0157, 0.261, 0.9663], ["C", "9b", 0.0705, 0.8519, 0.253], ["C", "9b", 0.1275, 0.7389, 0.6146], ["C", "9b", 0.1347, 0.1105, 0.2852], ["C", "9b", 0.1631, 0.1086, 0.4192], ["C", "9b", 0.1763, 0.0504, 0.741], ["H", "9b", 0.0017, 0.8893, 0.4711], ["H", "9b", 0.0069, 0.2624, 0.0543], ["H", "9b", 0.0136, 0.5617, 0.2439], ["H", "9b", 0.0233, 0.1511, 0.719], ["H", "9b", 0.0285, 0.3531, 0.5933], ["H", "9b", 0.0447, 0.4686, 0.6142], ["H", "9b", 0.0545, 0.7803, 0.2742], ["H", "9b", 0.0842, 0.6669, 0.5835], ["H", "9b", 0.0847, 0.8633, 0.1658], ["H", "9b", 0.0965, 0.2292, 0.2983], ["H", "9b", 0.1193, 0.7389, 0.7028], ["H", "9b", 0.1501, 0.0952, 0.7079], ["H", "9b", 0.1594, 0.4202, 0.3743], ["H", "9b", 0.1635, 0.0429, 0.436], ["H", "9b", 0.1642, 0.7308, 0.1025], ["H", "9b", 0.1882, 0.103, 0.2362]]}}, "values": {"formation_energy_eV_per_atom": -0.185, "energy_above_hull_meV_per_atom": 69, "cohesive_energy_eV_per_atom": 4.04, "band_gap_eV": 4.63, "gap_is_direct": false, "least_direct_gap_eV": 4.7, "density_g_per_cm3": 1.26, "volume_Å3_per_atom": 9.18, "magnetic_order": "none", "formation_energy_with_spin_orbit_eV_per_atom": -0.186, "band_gap_with_spin_orbit_eV": 4.56, "least_direct_gap_with_spin_orbit_eV": 4.62, "covalent_groups_of_non_metals_per_formula_unit": {"C9H21Si": 1, "C3H9Si": 3}, "dimensions_of_bonding": 0, "is_polar": true, "nearest_neighbours_Å": {"C–H": 1.09, "Si–C": 1.88, "Sn–Si": 2.58}, "neighbours": {"Sn": "4 Si at 2.58 Å [tetrahedron, angles 105 to 113°]", "Si1 and Si2": "3 C at 1.88 to 1.90 Å and 1 Sn at 2.58 Å [SiC₃, with angles of 108, 109 and 112°]", "C1, C3 and C6": "3 H at 1.09 Å and 1 Si at 1.88 Å", "C2 and C5": "3 H at 1.09 to 1.10 Å and 1 C at 1.53 Å", "C4": "1 H at 1.10 Å, 2 C at 1.53 Å (C–C–C 111°) and 1 Si at 1.90 Å", "H1, H2, H3, H4, H5, H6, H7, H8, H9, H10, H11, H12, H13, H14, H15 and H16": "1 C at 1.09 to 1.10 Å"}, "lowest_mixture_of_other_formulas": [{"formula": "CH4", "space_group": "I-43m", "share_of_atoms": 0.845, "formation_energy_eV_per_atom": -0.258, "structure_is_from": "the Materials Project"}, {"formula": "SiC", "space_group": "P6_3mc", "share_of_atoms": 0.113, "formation_energy_eV_per_atom": -0.324, "structure_is_from": "the Materials Project"}, {"formula": "C", "share_of_atoms": 0.028}, {"formula": "Sn", "share_of_atoms": 0.014}], "energy_above_that_mixture_meV_per_atom": 69}, "measured": ["Measured at 100 K: a = 14.617 Å and c = 11.024 Å (Baumgartner et al., Organometallics, 2005; COD 4076210). The relaxed volume is 4.1% smaller. In the measured cell, the relaxed fractional coordinates put every atom but H within 0.18 Å of its measured place, and every H within 0.44 Å. A measured place of H is often rough, above all where it was found with X-rays, which hardly see H and put it too near the atom that it is bonded to."], "notes_on_the_results": {"notes": ["DFT reaches this structure both by itself and after a learned potential has taken the relaxation's first steps. No distortion of lower symmetry was looked for, except any that an order of spins or orbitals brings, so the crystal may be unstable against one.", "The strongest bonds, judged by their lengths, form separate SnSi₄C₁₈H₄₈ groups, and the shortest contact between those is H–H at 2.34 Å. Between atoms other than H it is C–C at 3.60 Å.", "The formation energy is relative to grey Sn, diamond Si, graphite and H₂ molecules.", "No moments survive from a start with parallel spins.", "The band gap is indirect, from a point near k = (1, 0, 0.11) to Γ. The least direct gap lies at Γ. Here k is in the reciprocal axes of the conventional cell."]}, "run_times": {"relaxation_and_ground_state": ["The learned potential PET-MAD, first guess at the structure, which DFT may not use (71 atoms): 68 s on 4 vCPUs (AMD EPYC).", "r²SCAN+rVV10 single point, 3 runs (71 atoms, 3×3×3 k-mesh): from 11 s to 21 s (spin-polarised) on 16 vCPUs (AMD EPYC), summing to 50 s.", "r²SCAN+rVV10 relaxation, 3 runs (71 atoms): from 16 s (4×4×4 k-mesh, 2 steps) to 31 s (3×3×3 k-mesh, 8 steps) on 16 vCPUs (AMD EPYC), summing to 73 s.", "r²SCAN+rVV10 single point with band energies, 3 runs (71 atoms, 3×3×3 k-mesh): from 12 s (bands at 10 k-points) to 24 s (bands at 39 k-points) on 16 vCPUs (AMD EPYC), summing to 51 s.", "r²SCAN+rVV10+SOC single point with band energies (71 atoms, 3×3×3 k-mesh, bands at 9 k-points): 30 s on 16 vCPUs (AMD EPYC).", "Together these used 59 vCPU-minutes."]}}